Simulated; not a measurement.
{"formula": "LaPt2Al4", "space_group": "Pnma", "property": "electric field gradients and quadrupole couplings", "method": {"name": "r²SCAN", "program": "dft", "known_error": "These runs use's own PAW data, which differ from the ground state's."}, "notes": ["The gradients are for atoms at rest. Vzz is the tensor's principal value of largest size. A coupling is the size of eQVzz/h, for the isotope's tabulated quadrupole moment Q (Stone, IAEA, INDC(NDS)-0833, 2021). A site's number counts its element's sites in the structure's order.", "Spin–orbit coupling is left out, which can move the gradients at and beside Pt. In our tests it moved some heavy elements' by next to nothing, and Bi's in Bi₂Se₃ by over half."], "caution": "Some of these results are doubtful; see the notes after them.", "values": {"sites": {"La": {"Vzz_1e21_V_per_m2": 5.04, "asymmetry": 0.37, "isotope": "139La", "quadrupole_coupling_size_MHz": 25.1, "highest_NQR_line_MHz": 5.3}, "Pt1": {"Vzz_1e21_V_per_m2": 6.03, "asymmetry": 0.34, "Vzz_axis": "towards a neighbouring Al"}, "Pt2": {"Vzz_1e21_V_per_m2": -17.3, "asymmetry": 0.95, "Vzz_axis": "at 57° to its shortest bond (to Al)"}, "Al1": {"Vzz_1e21_V_per_m2": -2.34, "asymmetry": 0.44, "isotope": "27Al", "quadrupole_coupling_size_MHz": 8.3, "highest_NQR_line_MHz": 2.4}, "Al2": {"Vzz_1e21_V_per_m2": 1.69, "asymmetry": 0.68, "isotope": "27Al", "quadrupole_coupling_size_MHz": 5.99, "highest_NQR_line_MHz": 1.67}, "Al3": {"Vzz_1e21_V_per_m2": 0.58, "asymmetry": 0.73, "isotope": "27Al", "quadrupole_coupling_size_MHz": 2.05, "highest_NQR_line_MHz": 0.568}, "Al4": {"Vzz_1e21_V_per_m2": 2.4, "asymmetry": 0.27, "isotope": "27Al", "quadrupole_coupling_size_MHz": 8.49, "highest_NQR_line_MHz": 2.51}}}, "structure": {"cell": {"a": 17.334, "b": 4.229, "c": 7.157}, "sites": [["La", "4c", 0.1157, 0.25, 0.0133], ["Pt", "4c", 0.2346, 0.25, 0.5461], ["Pt", "4c", 0.4622, 0.25, 0.8294], ["Al", "4c", 0.0948, 0.25, 0.4969], ["Al", "4c", 0.2968, 0.25, 0.2325], ["Al", "4c", 0.3105, 0.25, 0.8484], ["Al", "4c", 0.4584, 0.25, 0.2111]], "relaxed_in": "r²SCAN", "starting_structure": "a guess, made by putting other elements into another crystal's structure, and relaxing or resizing it with learned potentials"}, "ground_state": {"method": "r²SCAN", "program": "dft", "energy_above_hull_meV_per_atom": 0, "magnetic_order": "none"}, "notes_on_the_results": {"notes": ["At Pt1, a coarser mesh of k-points changes the gradient by 9%.", "By Löwdin's projections in the DFT code, Pt1's d orbitals hold 9.01 electrons, and dxy + dx²−y² − (dxz + dyz)/2 − dz² is +0.01, with z along the axis of Vzz; Pt2's d orbitals hold 9.02 electrons, and dxy + dx²−y² − (dxz + dyz)/2 − dz² is +0.04, with z along the axis of Vzz. These counts move charge from anions to cations, so they compare only between sites with like neighbours, and to about 0.03 electron. A positive imbalance makes Vzz more positive, but uneven p orbitals, which aren't counted, often outweigh it.", "The gradient at Pt1 and Pt2 is what is left of large parts that cancel.", "At La, Al1, Al2, Al3 and Al4, a coarser mesh of k-points may change the gradient by up to a quarter, or by 0.04 × 10²¹ V/m² where it is small.", "We haven't compared a gradient at Pt1 and Pt2 with measurement, so the known error doesn't cover it.", "Where the asymmetry is near 1, Vzz's sign and axis say little."]}, "run_times": {"this_property": ["r²SCAN single point with electric field gradients (28 atoms, 192 k-points): 2.9 min on 4 vCPUs (Intel Xeon).", "r²SCAN single point with electric field gradients on a coarser k-mesh as a check (28 atoms, 100 k-points): 44 s on 4 vCPUs (Intel Xeon).", "r²SCAN single point (28 atoms, 160 k-points): 32 s on 16 vCPUs (AMD EPYC).", "Together these used 23 vCPU-minutes."]}}